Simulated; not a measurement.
{"property": "capture of carriers at a defect's level", "host": "wurtzite AlN", "formula": "AlN", "space_group": "P6_3mc", "defect": "Y on a site of Al next to an interstitial H", "symbol": "Y_Al–H_i", "level": "(+1/0)", "method": "Every value is calculated by DFT, and not measured, in our plane-wave PAW DFT code. Each is under its method's name: the screened hybrid HSE06; DD-r²SCAN, which is r²SCAN with a share of 1/ε∞ = 0.236 of unscreened exact exchange; the middle-range hybrid HISS; or plain r²SCAN, whose gap is too narrow. The cell has 160 sites, on r²SCAN's lattice, with one mean-value k-point and smooth cutoffs centred on 480 eV (HSE06 and HISS) and 510 eV (DD-r²SCAN and r²SCAN). Each charge's start came from a search of many sites, shapes and spins in r²SCAN and HSE06, on an earlier build. HSE06 relaxed those starts. To find two states that a downhill path joins, one charge's structure is then given the other charge and relaxed. Each method relaxed both states at those spins, and followed each along the line through the minima, with closed shells kept unpolarised. Lower electronic states were searched for at both minima's structures, and not at the other points. The points take a looser SCF tolerance than the default, which moved a test's energy by under 0.2 meV. Where the carrier leaves its orbital on the defect, the difference of the two curves is extended as a straight line. Levels have Kumagai and Oba's correction (Phys. Rev. B 89, 195205), and count from that method's own band edges. The ions beyond the cell are added, as a second vibration that a point charge displaces, to the relaxation energies, Huang–Rhys factors, light, barriers and cross-sections. Cross-sections follow Alkauskas, Yan and Van de Walle (Phys. Rev. B 90, 075202), on each method's anharmonic curves. All take HSE06's electron–phonon coupling with the bands within 26 meV of the edge, uncorrected for the cell's charge, and a point charge's Sommerfeld factor at HSE06's harmonic mean mass. That analysis is by our own code. There is no spin–orbit coupling, dispersion term, vibrational entropy or narrowing of the gap by vibrations.", "lab_check": {"result": "This kind missed most of the marks that were set before it was compared with measurements. Only its levels passed. The figures are HSE06's, mostly for Si, Ge and GaN, and no gate oxide or silicon nitride was checked.", "levels": "Passed in HSE06 and DD-r²SCAN, and missed in the other two. 55 of 57 were found, and missed by 0.13 eV on average (10% of the gap), and by up to 0.67. DD-r²SCAN's missed by 0.13, HISS's by 0.18 and r²SCAN's by 0.28. Differences within a host missed by 0.14 eV, which is 90% of their mean size, though those over 0.2 eV had the right sign in 93% of pairs. The only three in oxides (Ga₂O₃ and ZnO) were all about 0.4 eV too shallow (34 to 71% of their depth). HSE06's gaps of GaN and AlN are 8% too narrow, and the other hybrids' 5 to 16% too wide. Oxides' gaps may be further off.", "relaxation_energies": "Missed. 20 were too large by 0.17 eV on average (53% of the measured mean), as an offset and not a factor, and the other hybrids' were larger still. In GaN about 0.07 eV of that comes from how the measured ones are defined. Changes within a host were good to 28%, and those over 0.1 eV had the right sign in 96% of pairs. Ten phonon energies were 37% too low, largely as they leave out the ions beyond the cell.", "light": "Missed. All 16 energies were too low, by 0.45 eV on average (17%; DD-r²SCAN's missed by 12% and HISS's by 11%) and by up to 1.3 in ZnO, though changes over 0.2 eV within a host all had the right sign. Ten widths in GaN were within 11% on average, but their order was unreliable.", "cross_sections": "Missed badly. 30 of 44 got a value. The 16 that release under three times their relaxation energy were off by a median factor of 10, and by up to 10⁵. The other 14 were off by a median factor of about 6,000, and by up to 10¹⁰ or more, nearly all too low, as were all 7 at attractive centres.", "barriers": "Missed. The cross-sections' own had a value for only 11, which missed by 0.02 eV on average, or as much as their size. Of the 16 classical barriers on the curves, 8 were under 0.1 eV, and the rest were 0.12 to 2.3 eV. So a high barrier or a small cross-section here doesn't show that the real capture is slow."}, "known_error": "A random sample, of 69 levels of 25 defects, was repeated in HSE06 in a cell about twice as large, at one k-point. In gaps over 2 eV the levels moved by 0.3% of the gap on average, the relaxation energies by 1.5% of their mean and the barriers by 5% of theirs. In narrower gaps those were 1.3%, 7% and 27%, the last mostly in a few cases. Cross-sections typically moved under twofold, but at worst by over 10⁵ (in Ge). By the later, fuller set of those repeats, about one in nine distances between the minima, and one in seven Huang–Rhys factors, moved by 10% or more. Searching 26 crossings in all coordinates changed their barriers by about 20% of their mean, and lowered 5 by over 0.1 eV. In a small cell, VASP's HSE06 repeated 172 sums of the two relaxation energies to 0.3% of their mean in the wider gaps, and to 0.5% in the narrower. In one more it ended in another electronic state, and was 55% higher. A barrier that rests on an extended curve is rough. Searching 61 defects again, with three times the random moves, found a lower state at 7 of their 183 stable charges (4%).", "definitions": "Q is the mass-weighted distance along the straight line from the higher charge's minimum (x = 0) to the lower's (x = 1). A charge's relaxation energy is its energy at the other's structure above its own minimum. Its phonon energy is from the cell's curvature along Q about that minimum, and its Huang–Rhys factor counts the phonons in its relaxation. A barrier on the curves is the least classical energy at which the two states meet, with the carrier at its band's edge. Tunnelling or a crossing off the line can make a real activation energy far lower, and a repulsive centre's field adds to it. Marcus's is (released − λ)²/4λ, for the mean relaxation energy λ, where the two are within twofold. A capture is inverted if it releases more than the final charge's relaxation energy. Light's energies are vertical ones, between the level and that band's edge. They're given where they lie in the gap and both charges keep the carrier on the defect, and don't show that it glows. A width is at half height, for a Gaussian. It takes one vibration along the line for all those in the cell, and so is narrower than they would give wherever soft and stiff ones both take part. A cross-section is for direct capture by many phonons alone, into one final structure, and is the coefficient over √(3kT/m), with the density-of-states mass. It leaves out capture through excited or hydrogen-like states, other vibrations, Auger capture and light, so a real one can be far larger. The carrier is taken to be in its band, though many oxides trap holes by themselves. A host's atom between the sites, with an empty site beside it, has sometimes just swung aside by about 1 Å, with its bonds whole. A small v is a vacancy.", "notes_with_values_in_HSE06_unless_they_name_another_method": ["Some of these results are doubtful; see the notes after them."], "band_gap_eV": {"HSE06": 5.59, "DD-r²SCAN": 6.65, "HISS": 6.62, "r²SCAN": 4.91}, "level_above_valence_band_eV": {"HSE06": 5.03, "DD-r²SCAN": 5.53, "HISS": 5.59, "r²SCAN": 4.43}, "distance_between_the_minima_u½Å": {"HSE06": 1.75, "DD-r²SCAN": 1.77, "HISS": 1.76, "r²SCAN": 1.76}, "longest_move_of_an_atom_Å": {"HSE06": 0.2, "DD-r²SCAN": 0.21, "HISS": 0.21, "r²SCAN": 0.21}, "part_of_each_relaxation_energy_from_ions_beyond_the_cell_eV": 0.2, "states": [{"charge": 1, "net_spin_μB": 0, "structure_in_HSE06": "One H lies between the sites, with 1 N at 1.02 Å. One Y lies on a 4-fold site of Al, with 5 N at 2.14 to 2.88 Å. Those two atoms are 3.23 Å apart.", "relaxation_energy_eV": {"HSE06": 1.19, "DD-r²SCAN": 1.27, "HISS": 1.29, "r²SCAN": 1.18}, "phonon_energy_meV": {"HSE06": 52, "DD-r²SCAN": 54, "HISS": 55, "r²SCAN": 52}, "Huang_Rhys_factor": {"HSE06": 21.0, "DD-r²SCAN": 22.0, "HISS": 22.0, "r²SCAN": 21.0}}, {"charge": 0, "net_spin_μB": 1, "structure_in_HSE06": "One H lies between the sites, with 1 N at 1.02 Å. One Y lies on a 4-fold site of Al, with 5 N at 2.15 to 2.90 Å. Those two atoms are 3.23 Å apart.", "relaxation_energy_eV": {"HSE06": 0.85, "DD-r²SCAN": 1.01, "HISS": 0.98, "r²SCAN": 0.88}, "phonon_energy_meV": {"HSE06": 50, "DD-r²SCAN": 52, "HISS": 53, "r²SCAN": 50}, "Huang_Rhys_factor": {"HSE06": 15.0, "DD-r²SCAN": 17.0, "HISS": 17.0, "r²SCAN": 15.0}}], "electron_capture": {"reaction": "Y_Al–H_i(+1) + e⁻ → Y_Al–H_i(0)", "centre": "attractive", "energy_released_eV": {"HSE06": 0.56, "DD-r²SCAN": 1.11, "HISS": 1.03, "r²SCAN": 0.48}, "barrier_rests_on_an_extended_curve_in": "HSE06, DD-r²SCAN, HISS and r²SCAN", "barrier_on_the_curves_eV": {"HSE06": 0.05, "DD-r²SCAN": 0.0, "HISS": 0.0, "r²SCAN": 0.07}, "Marcus's_barrier_eV": {"HSE06": 0.05, "DD-r²SCAN": 0.0, "HISS": 0.0, "r²SCAN": 0.07}, "emitted_light_eV": {"DD-r²SCAN": 0.1}, "absorbed_light_that_frees_the_carrier_eV": {"HSE06": 1.75, "DD-r²SCAN": 2.38, "HISS": 2.32, "r²SCAN": 1.66}, "doubts_on_the_cross_section": "With the coupling at Y_Al–H_i(+1) instead, HSE06 gives 7e-15 cm², though that coupling may be another orbital's. A value over 1.4e-13 cm² passes what s-wave scattering allows at 300 K, so it only shows that the capture is very fast.", "direct_multiphonon_cross_section_at_300_K_cm²": {"HSE06": 1.9e-13, "DD-r²SCAN": 7.6e-13, "HISS": 7.3e-13, "r²SCAN": 8.3e-14}, "its_range_among_the_hybrids_in_decades": 0.6, "in_HSE06": {"coupling_eV_per_u½Å": 0.14, "coupling_taken_at": "Y_Al–H_i(0)", "Sommerfeld_factor_at_300_K": 11.0, "coefficient_at_300_K_cm³_per_s": 4e-06, "cross_section_cm²": {"150 K": 3.4e-13, "450 K": 1.4e-13}, "its_activation_energy_near_300_K_eV": -0.02}}, "hole_capture": {"reaction": "Y_Al–H_i(0) + h⁺ → Y_Al–H_i(+1)", "centre": "neutral", "energy_released_eV": {"HSE06": 5.03, "DD-r²SCAN": 5.53, "HISS": 5.59, "r²SCAN": 4.43}, "barrier_on_the_curves_eV": {"HSE06": "over 2.5", "DD-r²SCAN": "over 2.5", "HISS": "over 2.5", "r²SCAN": "over 2.5"}, "Marcus's_barrier_eV": {"HSE06": "over 2.5", "DD-r²SCAN": "over 2.5", "HISS": "over 2.5", "r²SCAN": "over 2.5"}, "emitted_light_eV": {"HSE06": 3.84, "DD-r²SCAN": 4.26, "HISS": 4.3, "r²SCAN": 3.24}, "its_width_at_0_K_eV": {"HSE06": 0.65, "DD-r²SCAN": 0.67, "HISS": 0.68, "r²SCAN": 0.64}, "absorbed_light_that_frees_the_carrier_eV": {"DD-r²SCAN": 6.55, "HISS": 6.57}, "doubts_on_the_cross_section": "In HSE06 the capture releases over three times its relaxation energy, where one vibration gives far too little, and other routes usually take over. The coupling along the line is very weak, as it is where symmetry forbids it, so other vibrations, or a band just past the edge, may carry the capture.", "direct_multiphonon_cross_section_at_300_K_cm²": {"HSE06": "under 1e-24", "DD-r²SCAN": "under 1e-24", "HISS": "under 1e-24", "r²SCAN": "under 1e-24"}, "in_HSE06": {"coupling_eV_per_u½Å": 0.0025, "coupling_taken_at": "Y_Al–H_i(0)", "Sommerfeld_factor_at_300_K": 1.0}}, "agreement_between_methods": {"the_level_lies": {"in the gap's upper half": "HSE06, DD-r²SCAN, HISS and r²SCAN"}, "the_lower_barrier_on_the_curves_is": {"the electron's": "HSE06, DD-r²SCAN, HISS and r²SCAN"}, "the_electron's_capture_is": {"not inverted": "HSE06 and r²SCAN", "inverted": "DD-r²SCAN and HISS"}, "the_hole's_capture_is": {"inverted": "HSE06, DD-r²SCAN, HISS and r²SCAN"}, "range_of_λ_among_the_hybrids_as_percent_of_its_mean": 11}, "atoms_in_HSE06": {"orbital_that_takes_the_carrier": "By Löwdin's projections at x = 0.5 and one k-point, which can make like atoms differ, it has 32% on Y1 (mostly d), 17% on Al1 (mostly p), 8% on Al4 (mostly p) and 6% on N8 (mostly p), and 6% on the half of the atoms that is furthest from the defect.", "bonds_and_near_distances_that_change_most_Å_from_+1_to_0": ["Y1–Al1 3.17 → 2.95", "Al1–N2 1.858 → 1.967", "N4–Y1 2.140 → 2.221", "Al3–N1 1.982 → 1.922", "Al1–N1 1.955 → 2.012", "Al5–N8 1.910 → 1.855", "N9–Al4 1.863 → 1.916"], "columns": "atom | place at x = 0, in Å from the defect's middle | move to x = 1, in Å | moments at x = 0 and 1, in μB | Bader charges likewise", "nearest_atoms": ["H1 | 1.34 0.77 -0.47 | 0.05 -0.06 0.01 | 0.00 0.00 | 0.38 0.38", "Y1 | -1.34 -0.77 0.47 | 0.04 -0.04 0.01 | 0.00 0.26 | 2.03 1.84", "N1 | 0.49 0.29 -0.17 | -0.04 0.07 -0.07 | 0.00 0.05 | -2.06 -2.10", "Al1 | 1.83 -0.89 0.64 | -0.18 -0.07 0.06 | 0.00 0.19 | 2.48 2.17", "Al2 | 0.14 2.04 0.64 | -0.01 0.00 -0.03 | 0.00 0.01 | 2.48 2.48", "N2 | 3.27 0.08 -0.01 | -0.08 -0.03 0.03 | 0.00 0.00 | -2.47 -2.46", "N3 | 1.71 2.81 -0.01 | 0.00 0.02 0.00 | 0.00 0.00 | -2.47 -2.48", "Al3 | 0.17 0.10 -2.11 | -0.01 0.02 -0.01 | 0.00 0.01 | 2.48 2.48", "N4 | -3.17 0.19 -0.07 | -0.02 0.02 0.00 | 0.00 0.02 | -2.34 -2.38", "N5 | -1.43 -2.84 -0.08 | -0.02 -0.03 -0.03 | 0.00 0.02 | -2.34 -2.37", "N6 | -1.42 -0.82 2.66 | -0.03 0.00 0.04 | 0.00 0.02 | -2.36 -2.38", "Al4 | 0.13 -3.60 0.59 | 0.02 0.10 0.02 | 0.00 0.09 | 2.48 2.46", "N7 | 1.67 -0.82 2.50 | 0.05 0.00 0.08 | 0.00 0.05 | -2.48 -2.51", "N8 | 1.66 -2.63 0.00 | 0.08 -0.06 -0.05 | 0.00 0.07 | -2.48 -2.54", "Al5 | 3.24 -3.53 0.59 | 0.03 -0.01 -0.01 | 0.00 0.01 | 2.48 2.48", "N9 | 0.14 -5.36 0.00 | 0.01 0.04 0.02 | 0.00 0.00 | -2.48 -2.48"]}, "curves_in_HSE06": {"columns": "x | Q in u½Å | the cell's energy in eV above its own minimum, of Y_Al–H_i(+1) | of Y_Al–H_i(0). Brackets mark a point that the curve leaves out, as one charge's electrons are changing their state there or before it, and a dash one that wasn't obtained.", "points": ["-1.59 | -2.78 | 2.605 | –", "-1.17 | -2.05 | 1.404 | –", "-0.77 | -1.35 | 0.603 | –", "-0.38 | -0.66 | 0.142 | (0.918)", "0.00 | 0.00 | 0.000 | (0.651)", "0.25 | 0.44 | 0.062 | 0.430", "0.50 | 0.87 | 0.248 | 0.208", "0.75 | 1.31 | 0.556 | 0.055", "1.00 | 1.75 | 0.986 | 0.000", "1.40 | 2.45 | 1.934 | 0.158", "1.78 | 3.11 | 3.098 | 0.614", "2.16 | 3.78 | 4.556 | 1.409", "2.56 | 4.47 | 6.353 | 2.607"]}, "host_crystal": {"primitive_cell_Å": ["3.1071 0.0000 0.0000", "-1.5536 2.6908 0.0000", "0.0000 0.0000 4.9789"], "supercell_matrix": [[-4, 0, 0], [1, -2, 2], [2, 5, 0]], "nearest_image_Å": 12.4, "means_over_directions_in_r²SCAN": {"optical_permittivity": 4.24, "static_permittivity": 8.23, "mean_longitudinal_optical_phonon_meV": 113}, "masses_of_one_band_and_valley_in_HSE06": {"electron": {"density_of_states": 0.3, "harmonic_mean": 0.3}, "hole": {"density_of_states": 1.6, "harmonic_mean": 0.64}}}, "notes_on_the_results": {"notes_with_values_in_HSE06_unless_they_name_another_method": ["This Y_Al–H_i(0) lies 0.36 eV above the lowest that was found at that charge, and so is metastable. The level between the two charges' lowest states is at 4.67 eV from the valence band's edge.", "Y_Al–H_i(0) is never the lowest charge (a negative U), by at least 1.28 eV: +1 and -1 are equal at 3.39 eV from the valence band's edge.", "In HSE06, DD-r²SCAN, HISS and r²SCAN the carrier changes its orbital on the defect between the minima. The curves keep to one orbital, so barriers beyond that change are less sure."]}, "run_times": ["HSE06 relaxation and search for lower electronic states in our DFT code, 4 runs (161 atoms): 15 to 28 s each on one H100.", "HSE06 in our DFT code: both charges' relaxations, the points of both curves, and the searches for lower electronic states (161 atoms): 107 s on one H100.", "HSE06 relaxation of the perfect supercell, and band edges in the primitive cell, in our DFT code (160 atoms): 16 s on one H200.", "HSE06 electron–phonon couplings with the band edges in our DFT code (161 atoms): 80 s on one H100.", "DD-r²SCAN in our DFT code: both charges' relaxations, the points of both curves, and the searches for lower electronic states (161 atoms): 148 s on one H100.", "DD-r²SCAN relaxation of the perfect supercell, and band edges in the primitive cell, in our DFT code (160 atoms): 17 s on one H200.", "HISS in our DFT code: both charges' relaxations, the points of both curves, and the searches for lower electronic states (161 atoms): 212 s on one H100.", "HISS relaxation of the perfect supercell, and band edges in the primitive cell, in our DFT code (160 atoms): 34 s on one H200.", "r²SCAN in our DFT code: both charges' relaxations, the points of both curves, and the searches for lower electronic states (161 atoms): 392 s on 32 vCPUs (Intel Xeon 6975P-C).", "r²SCAN relaxation of the perfect supercell, and band edges in the primitive cell, in our DFT code (160 atoms): 12 s on one H200."]}